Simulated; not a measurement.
{"formula": "Ce2CuS4", "space_group": "P2_1/m", "property": "magnetic ground state among collinear orders", "method": {"name": "r²SCAN", "program": "dft", "known_error": "On compounds of Ce, Yb and the actinides in our tests, it told rightly whether a magnet has a net moment or is an antiferromagnet in 29 of 41, and gave moments to 30 of 43 that have no magnetic order. Its competing phases and elements may have used any of our builds. Put on one zero, their energies agreed within 0.13 meV per atom in nine of ten, but about one magnetic run in fifty ended in another state."}, "notes": ["The moments are spins alone, and a site's is that within a sphere whose radius is about 0.4 of its atom's shortest bond.", "A label such as Ce1 counts that element's sites, in the structure's order.", "r²SCAN leaves the 4f electron of trivalent Ce at the Fermi level, which can make an insulator a metal. A partly filled 4f shell has several states in r²SCAN, and a calculation can end in one that is up to 0.1 eV per atom above the lowest.", "r²SCAN can give a metal moments that are too large, or that the real one lacks, and can choose the wrong order.", "The moment on Ce is the spin alone, without the orbital moment, which opposes the spin and is usually larger."], "caution": "Some of these results are doubtful; see the notes after them.", "structure": {"cell": {"a": 6.702, "b": 5.796, "c": 8.057, "beta": 107.41}, "sites": [["Ce", "2e", 0.2525, 0.25, 0.0624], ["Ce", "2e", 0.2696, 0.25, 0.5681], ["Cu", "2e", 0.7559, 0.25, 0.1895], ["S", "2e", 0.5693, 0.25, 0.3841], ["S", "2e", 0.5761, 0.25, 0.9015], ["S", "4f", 0.0126, 0.5123, 0.2573]], "relaxed_in": "r²SCAN", "starting_structure": "a calculated one from the Alexandria database"}, "values": {"magnetic_order": "ferrimagnetic", "kind_of_order_is_decided_in_this_method": false, "net_moment_μB_per_formula_unit": 0.07, "magnetisation_T": 0.006, "site_moments_μB": {"Ce1": -0.9, "Ce2": 0.96}, "spin_polarisation_at_fermi_level_percent": -15}, "ground_state": {"method": "r²SCAN", "program": "dft", "energy_above_hull_meV_per_atom": 34}, "notes_on_the_results": {"notes": ["Another order lies about as low in the rougher runs, and the net moment is small, so the kind of order isn't decided.", "By their coarse meshes of k-points, the list's energies can be several meV off.", "The polarisation is averaged over about 0.1 eV, and is negative since it favours the minority spin.", "Another structure of this formula, one built by analogy with a form of La₂CuS₄, in space group P2_1/c, lies 13 meV per atom below the crystal.", "Spins are opposed in all of the Ce1–Ce2 pairs at 4.02 Å and in all at 4.04 Å. The pairs that S bridges at over 140° are Ce–S–Ce at 5.80 Å (141°), all parallel; and Ce–S–Ce at 5.98 Å (174 to 177°), all opposed.", "This is the lowest state found from 32 collinear starts. The list's distances and energies, per Ce, are from rougher runs with fewer k-points, on the structure relaxed from parallel spins. With the two compared states relaxed and with the full k-points, this state lies 10.3 meV per Ce below parallel spins. The order that is lowest in the list ends 0.1 meV per Ce above this one. The list leaves out further states, from −8.9 up."]}}